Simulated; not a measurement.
{"formula": "FeCoPt2", "space_group": "I4/mmm", "property": "magnetocrystalline anisotropy and orbital moments", "method": {"name": "r²SCAN with spin–orbit coupling, in the projected form, by second variation, summed by tetrahedra", "program": "dft", "known_error": "On 20 ferromagnetic metals in our tests, given their measured structures and orders, it had the measured easy direction for 16 and the anisotropy constant within a factor of two for 10, but another order can reverse its sign. r²SCAN has no unique form for spins that can tilt. On 60 random magnets with small cells, in the DFT code but with smearing, older PAW data and coarser k-meshes, the spin–orbit part in its multicollinear form, which we trust less, differed from the projected form's by a median of 21%, and had the other sign for 6. In the projected form, second variation came within 10% of self-consistent runs for 56 of the 58 of those that had both."}, "notes": ["The anisotropy field is 2K/M, the magnetic hardness is √(K/μ₀M²), and the bound on the energy product is for a coercivity as large as that field.", "With so heavy an element, second variation can be a third off a self-consistent result.", "The anisotropy is for 0 K, and includes the dipolar energy. We haven't tested the orbital moments against measurements.", "The remaining notes are on the crystal's structure and ground state.", "r²SCAN can give a metal moments that are too large, or that the real one lacks, and can choose the wrong order."], "values": {"anisotropy_constant_MJ_per_m3": 10.7, "anisotropy_energy_meV_per_magnetic_atom": 1.8, "easy_axis": "c", "direction_is_clear_of_the_k_point_error": true, "anisotropy_field_T": 21, "magnetic_hardness_parameter": 2.88, "bound_on_the_energy_product_kJ_per_m3": 322, "spin_magnetisation_T": 1.27, "orbital_moments_μB": {"spins along c": {"Fe": 0.069, "Co": 0.087, "Pt": 0.073}, "spins along a": {"Fe": 0.085, "Co": 0.072, "Pt": 0.078}}}, "structure": {"cell": {"a": 3.83, "c": 7.447}, "sites": [["Fe", "2a", 0, 0, 0], ["Co", "2b", 0, 0, 0.5], ["Pt", "4d", 0, 0.5, 0.25]], "relaxed_in": "r²SCAN", "starting_structure": "a calculated one from the Alexandria database"}, "ground_state": {"method": "r²SCAN", "program": "dft", "energy_above_hull_meV_per_atom": 0, "magnetic_order": "ferromagnetic"}, "notes_on_the_results": {"notes": ["Spin–orbit coupling is added to the collinear state by second variation. In r²SCAN the spin moments within atomic spheres are Fe 3.37, Co 2.12, Pt 0.38 μB. The magnetic atoms are taken to be those of Fe and Co.", "The easy axis is c. Spins at right angles to it, along a, cost 1.82 meV per magnetic atom more, so K = 10.69 MJ/m³, to within about 0.39 from the k-points and how they are summed.", "In meV per magnetic atom, the energy along a less that along c is made of +1.82 from spin–orbit coupling in second variation with smearing, +0.03 from removing the smearing and −0.03 from the dipolar fields between the atoms (without a sample's shape). Half the change in each element's spin–orbit energy is Fe −0.33, Co −0.09, Pt +2.05. That splits what two elements cause together equally between them, and would add up to the first part if second order were exact.", "Orbital moments are means over a site's atoms, projected on orthogonalised (Löwdin) atomic orbitals, in second variation, and positive where parallel to the atom's spin.", "The dipolar part is summed over the spin density of the run without spin–orbit coupling. It leaves out each atom's field on itself, taking an atom to be all the points that lie nearest to it.", "In its projected form, r²SCAN sees the spin density only along the direction that is being tested, so a tilt of the spins away from that direction has no exchange field.", "The finest k-mesh has 6,912 points. The directions' energies are summed on it by tetrahedra, which have no smearing but converge more slowly with the k-mesh. The density, the spin and orbital moments and the elements' shares have a Gaussian smearing of 0.1 eV. The PAW data and the cutoff, of 627 eV, are the defaults of the DFT code."]}, "run_times": {"this_property": ["r²SCAN single point (4 atoms, 864 k-points, spin-polarised): 12 s on 4 vCPUs (Intel Xeon).", "NumPy and SciPy, dipolar sum over the spin density: 1 s on 4 vCPUs (Intel Xeon).", "r²SCAN single point with force-theorem magnetic anisotropy, continued from the converged state (4 atoms, 864 k-points, 6,912-point k-mesh for the non-self-consistent bands, spin-polarised): 79 s on 4 vCPUs (Intel Xeon).", "Together these used 6.1 vCPU-minutes."]}}